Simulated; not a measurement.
{"formula": "CeHg", "space_group": "Pm-3m", "property": "a calculation that gave no result", "of": {"calculation": "magnetocrystalline anisotropy", "settings": {"functional": "r2SCAN", "self-consistent": false}}, "method": {"name": "magnetocrystalline anisotropy, for the crystal as relaxed in r²SCAN", "program": "dft"}, "notes": ["The remaining notes are on the crystal's structure and ground state.", "A real form can lie above another if it is made at high pressure or temperature. DFT can also misrank two forms, as r²SCAN puts rutile above anatase, and hcp Co above bcc.", "r²SCAN leaves the 4f electron of trivalent Ce at the Fermi level, which can make an insulator a metal. A partly filled 4f shell has several states in r²SCAN, and a calculation can end in one that is up to 0.1 eV per atom above the lowest.", "r²SCAN can give a metal moments that are too large, or that the real one lacks, and can choose the wrong order."], "caution": "The crystal's structure or ground state is in some doubt; see the notes after the results.", "structure": {"cell": {"a": 3.855}, "sites": [["Ce", "1a", 0, 0, 0], ["Hg", "1b", 0.5, 0.5, 0.5]], "relaxed_in": "r²SCAN", "starting_structure": "a measured one from the Crystallography Open Database"}, "ground_state": {"method": "r²SCAN", "program": "dft", "energy_above_hull_meV_per_atom": 69, "magnetic_order": "antiferromagnetic", "kind_of_order_is_decided_in_this_method": false}, "notes_on_the_results": {"notes": ["The anisotropy is not settled, since the spins' response to spin–orbit coupling could not be solved.", "The remaining notes are on the crystal's structure and ground state.", "The crystal lies 69 meV per atom above another structure of this formula, one from the Materials Project in space group Pm-3m, which starts out like this one and relaxes to a lower minimum.", "The magnetic order is undecided, since the states that were compared may fill their orbitals differently.", "An earlier run with moments ended about 68 meV per atom below the ground state that is given, in a state of the electrons that the final runs didn't find again. So the crystal's energy is probably too high by about that, and the differences between its magnetic orders are in doubt.", "In its magnetic order, a distortion strains the crystal by up to 1.0%, which is averaged out in the structure that is given."]}, "run_times": {"this_calculation": ["r²SCAN single point with force-theorem magnetic anisotropy, stopped by an error (4 atoms, 432 k-points, spin-polarised): 25 s on 16 vCPUs (AMD EPYC)."]}}